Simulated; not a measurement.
{"formula": "SrMoO4", "space_group": "Cmcm", "property": "lattice thermal conductivity", "of": {"temperature_K": 600}, "method": {"name": "the phonons' Boltzmann equation with three-phonon, four-phonon and isotope scattering, and wave-like tunnelling between branches, on forces from r²SCAN", "program": "The DFT code, phono3py 4.13 and FourPhonon 1.3, with our own scripts for the force constants", "known_error": "In our tests near 300 K, some in PBEsol, crystals that were too anharmonic for this method or had imaginary modes came out at 0.3 to 4 times the measured value."}, "notes": ["The crystal is taken as perfectly ordered, and any mixing of its elements on one kind of site, as in a solid solution, would usually lower the conductivity, and greatly if their masses differ widely.", "An element's sites are numbered in the order in which the structure lists them.", "Wavevectors q are in the reciprocal axes of the conventional cell.", "The remaining notes are on the crystal's structure and ground state.", "In a wide-gap oxide of Ti, V, Nb, Ta, Mo or W, the gap in r²SCAN is typically 0 to 15% below the measured edge of absorption, by our tests."], "caution": "Some of these results are doubtful; see the notes after them.", "structure": {"cell": {"a": 7.632, "b": 6.79, "c": 7.669}, "sites": [["Sr", "4c", 0, 0.1236, 0.25], ["Mo", "4c", 0, 0.6313, 0.25], ["O", "8f", 0, 0.2106, 0.5669], ["O", "8g", 0.1847, 0.474, 0.25]], "relaxed_in": "r²SCAN", "starting_structure": "a calculated one from the Open Quantum Materials Database"}, "values": {"conductivity_W_per_m_K": null}, "ground_state": {"method": "r²SCAN", "program": "dft", "energy_above_hull_meV_per_atom": 64, "magnetic_order": "none"}, "notes_on_the_results": {"notes": ["The conductivity isn't settled, since at 600 K the calculated widths of its phonons are on average 8.5% of their frequencies, and we trust this perturbation theory only up to 8%. Without four-phonon scattering, whose calculated rates are unsure once they are so high, the mean width would be 5.1%. The fitted force constants give no imaginary phonon.", "The solution itself came to 1.81 W/(m K), as a mean over directions. That and the figures below may be far off, and count as no values. In our tests, crystals that were too anharmonic mostly came out at 0.4 to 0.9 times their measured conductivities, but CuI at 4 times. The force constants were fitted to the forces in 118 randomly displaced supercells, with Born charges found by perturbation theory with r²SCAN.", "By direction, the solution came to 2.09 W/(m K) along a, 1.85 along b and 1.51 along c.", "The heat capacity is 2.29 MJ/(m³ K). In displacements as large as classical thermal motion's, the cubic forces are 20% of the harmonic ones. The strongest bonds set that figure, which says little of a loosely held atom. Over all the modes, most of which carry little heat, the phonons' widths are on average 8.5% of their frequencies, and would be 5.1% without four-phonon scattering. Four-phonon collisions make 25% of the scattering of those that carry the heat.", "Half of the heat is carried by phonons below 53 cm⁻¹, and nine tenths below 135, in a spectrum that reaches 943 and whose widest gap runs from 411 to 824. Half is carried by free paths of over 5.1 nm, in modes that hold 2.4% of the heat capacity. Half is carried by phonons that are faster than 2.9 km/s, and half by those that live longer than 1.8 ps. These medians follow whichever modes still carry the heat, so more scattering can raise them.", "By frequency, in steps of 50 cm⁻¹ from zero, the shares of the heat are 47, 35, 9, 2, 0, 0 and 2%, with 4% above 350. By branch, counted from the lowest at each wavevector, the first 6 carry 24, 27, 14, 14, 4 and 3%, and the other 30 together 15%.", "These are the 8 modes with the largest shares of the heat on this mesh of 686 wavevectors, each with its number of equivalent wavevectors, its frequency, speed and lifetime, and their joint share: branch 2 at q = (0, 0, 1/7), ×2, 13 cm⁻¹, 2.1 km/s, 60 ps, 2.0%; branch 4 at q = (0, 0, 1/7), ×2, 32 cm⁻¹, 4.7 km/s, 11 ps, 1.7%; branch 2 at q = (0, 1/7, 0), ×2, 17 cm⁻¹, 2.4 km/s, 33 ps, 1.6%; branch 1 at q = (1/7, 1/7, 2/7), ×8, 34 cm⁻¹, 4.2 km/s, 4.6 ps, 1.6%; branch 2 at q = (1/7, 1/7, 0), ×4, 31 cm⁻¹, 4.0 km/s, 6.2 ps, 1.3%; branch 2 at q = (1/7, 1/7, 1/7), ×8, 33 cm⁻¹, 3.2 km/s, 5.5 ps, 1.3%; branch 4 at q = (0, 1/7, 1/7), ×4, 43 cm⁻¹, 4.3 km/s, 5.0 ps, 1.3%; branch 1 at q = (1/7, 0, 1/7), ×4, 16 cm⁻¹, 1.9 km/s, 24 ps, 1.2%. The modes nearest Γ also stand for the longer waves that the mesh misses, so their shares, and those of the lowest frequencies, depend on the mesh. The four-phonon rates are sampled at random, so the lifetime and share of a mode that is scattered mostly that way can be far off.", "It would be 37% higher without four-phonon scattering, the same with one isotope of each element, and 2% higher by relaxation times. Tunnelling between modes gives 22% of it, or 0.39 W/(m K), which is left out of the shares of the heat above. Our own correction for the longest sound waves, which phono3py's mesh samples poorly, gives 7% of the conductivity. In grains of 100 nm, whose walls scatter every phonon, it is 1.66 W/(m K), or 92% as much. That includes 0.39 W/(m K) of tunnelling, which was calculated again with the walls' scattering added to the modes' widths. Of the heat in those grains, tunnelling aside, half is carried below 59 cm⁻¹ and nine tenths below 145, and the lowest three branches carry 63%. With tunnelling, the conductivity within such a grain is 1.94 W/(m K) along a, 1.70 along b and 1.33 along c. Tunnelling isn't calculated again for the mean values without four-phonon scattering and with one isotope of each element, but is held at 0.39 W/(m K).", "By the fitted force constants, the lowest optical mode at Γ is 32 cm⁻¹, moving the atoms mostly along a, with 40% of its kinetic energy on Mo, 35% on Sr and 24% on O (13% on O1 and 12% on O2); and the lowest mode of the waves that double the cell, at q = (0, 0, 1/2), is 23 cm⁻¹, moving the atoms mostly along a, with 39% of its kinetic energy on Mo, 36% on Sr and 25% on O (13% on O2 and 12% on O1). Under 40 cm⁻¹ the fit can be off by tens of cm⁻¹, and can hide a weak instability. A mode can be low because its atoms are heavy, so these shares needn't show which atom is held most loosely.", "At 600 K its phonons are strongly damped. Heat then also shifts their frequencies, which is left out, and can change the value by a third or more.", "A separate calculation of its harmonic spectrum, by frozen waves, found no imaginary mode at its own wavevectors.", "The remaining notes are on the crystal's structure and ground state.", "The crystal lies 64 meV per atom above another structure of this formula, one from the Materials Project in space group I4_1/a."]}, "run_times": {"this_property": ["Drawing of randomly displaced supercells: 1 s on 4 vCPUs (Intel Xeon).", "r²SCAN single point, 74 runs: from 11 s (36 atoms, 2×2×2 k-mesh) to 33 s (60 atoms, 4 k-points) on 4 vCPUs, summing to 26 min.", "r²SCAN single point, 48 runs: from 6 s (60 atoms, 6 k-points) to 14 s (60 atoms, 2×2×2 k-mesh) on 16 vCPUs (AMD EPYC), summing to 8.0 min.", "r²SCAN DFPT permittivity and Born charges with their ground state (12 atoms, 63 k-points, further k-points of its own for the field's response): 10 s on 16 vCPUs (AMD EPYC).", "phono3py and FourPhonon, phonon Boltzmann transport with three-phonon scattering and randomly sampled four-phonon processes, after a fit of force constants to given forces (12 atoms, 686 three-phonon q-points): 3.2 min on 16 vCPUs (Intel Xeon).", "Together these used 4.7 vCPU-hours."]}}